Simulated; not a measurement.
{"formula": "Ag3Au3In2", "space_group": "Pmmm", "property": "orbital make-up of the electronic states", "method": {"name": "r²SCAN, with Löwdin's projections of the states", "program": "our DFT code", "known_error": "In our tests on 61 crystals, our DFT code and VASP agreed within 0.05 eV on a centre and 1 point on a share nine times in ten, but another choice of orbitals often changes a share by 10 to 60% of itself, and typically moves a centre by 0.1 eV, or by 0.3 for an early metal's d and 0.7 for a metal's p."}, "notes": ["Our DFT code projects the states on free atoms' orbitals, made orthogonal by Löwdin's method, and our own script averages over energy, so counts and shares are approximate.", "A shell's centre is the mean energy of the middle 80% of its filled states, over all its element's atoms, and its marks are the means around their 10% and 90% points. Its count includes its share of the bonds, so a formally empty shell has one too.", "Energies are from the Fermi level, and states are counted down to −12 eV, or −17 for In 5s and In 5p. A shell may have gaps between its marks, so its centre is a mean and needn't be a level. Weight in a distant band can pull a mark far out, and the centre too.", "Densities of states are of both spins, and are converged to about 5%, except beside narrow peaks and in dips. Those at the Fermi level are averaged over about 0.1 eV, so beside a steep edge they take in its tail.", "The rest of the states lies in shells that aren't named, such as most elements' outer s, or in no orbital, as between the atoms. Most metals' empty p shells aren't projected on, so their neighbours' counts and shares take in part of that weight.", "These states are calculated without spin–orbit coupling, which would split Au 5d and In 5p."], "structure": {"cell": {"a": 4.21, "b": 4.323, "c": 8.078}, "sites": [["Ag", "1a", 0, 0, 0], ["Ag", "2s", 0.5, 0, 0.248], ["Au", "1c", 0, 0, 0.5], ["Au", "1f", 0.5, 0.5, 0], ["Au", "1h", 0.5, 0.5, 0.5], ["In", "2r", 0, 0.5, 0.2521]], "relaxed_in": "r²SCAN", "starting_structure": "a calculated one from the Alexandria database"}, "values": {"filled_shells": {"Ag 4d": {"electrons_per_atom": 9.8, "centre_eV": -5.05, "lower_mark_eV": -6.3, "upper_mark_eV": -3.6}, "Au 5d": {"electrons_per_atom": 9.7, "centre_eV": -4.77, "lower_mark_eV": -6.3, "upper_mark_eV": -3.3}, "In 5s": {"electrons_per_atom": 1.4, "centre_eV": -6.07, "lower_mark_eV": -8.9, "upper_mark_eV": -1.4}, "In 5p": {"electrons_per_atom": 2.4, "centre_eV": -3.86, "lower_mark_eV": -7.2, "upper_mark_eV": -0.5}}, "states_at_the_fermi_level_per_eV_per_atom": 0.28, "mean_states_per_eV_per_atom_in_ranges_from_the_fermi_level": {"−1.5 to 0 eV": 0.31, "−0.3 to 0 eV": 0.28, "0 to 0.3 eV": 0.28, "0 to 1.5 eV": 0.28}, "shares_at_the_fermi_level_percent": {"In 5p": 42, "Au 5d": 10, "In 5s": 9, "Ag 4d": 6, "the rest": 32}, "states_at_the_fermi_level_per_eV_per_atom_of_its_element": {"Ag 4d": 0.048, "Au 5d": 0.075, "In 5s": 0.1, "In 5p": 0.47}}, "ground_state": {"method": "r²SCAN", "program": "our DFT code", "energy_above_hull_meV_per_atom": 41, "magnetic_order": "none"}, "notes_on_the_results": {"notes": ["Within 1.5 eV of the Fermi level the density of states, per eV and atom and averaged over about 0.1 eV, is highest (0.34) at −1.00 eV. Within 1.5 eV of the Fermi level it is lowest (0.25) at +0.60 eV."]}, "run_times": {"this_property": ["Our DFT code, r²SCAN single point with density of states (8 atoms, 360 k-points, 1,920-point k-mesh for the density of states): 24 s on 16 vCPUs (AMD EPYC)."]}}